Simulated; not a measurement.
{"formula": "Zr3Cr2Mn7", "space_group": "R-3m", "property": "magnetic ordering temperature, exchange couplings and magnons", "method": {"name": "r²SCAN linear response, with a classical Monte Carlo", "program": "The DFT code and UppASD 6.0.2"}, "notes": ["The spins are turned slightly, with all the electrons free to relax, and the energy is mapped on E = −Σ J e·e over pairs of unit vectors, so a positive J favours parallel spins.", "The Curie–Weiss temperature is much rougher than an ordering temperature, and can have the wrong sign where couplings compete.", "A coupling's neighbours are the number of such pairs that an atom of its first site has, on average.", "An element's sites are numbered as they come in the structure.", "The remaining notes are on the crystal's structure and ground state.", "r²SCAN puts the magnetic metals Cr, Fe and Co too low in energy beside many of their compounds, so one that has been made can seem unstable, most of all where that element is among its competing phases.", "r²SCAN can give a metal moments that are too large, or that the real one lacks, and can choose the wrong order.", "r²SCAN's large moments on Mn made several metals' volumes over 5% too large in our tests."], "caution": "Some of these results are doubtful; see the notes after them.", "values": {"curie_temperature_K": 930, "mean_field_temperature_K": 1590, "curie_weiss_temperature_K": -2440, "model_keeps_the_order": true, "magnon_bandwidth_meV": 427, "spin_wave_stiffness_meV_Å2": 1180, "exchange_stiffness_pJ_per_m": 16, "mean_spins_with_what_they_induce_μB": {"Cr": 3.06, "Mn1": 2.68, "Mn2": 2.58}, "chief_couplings": [{"pair": "Mn1–Mn2", "distance_Å": 2.51, "neighbours": 6, "spins": "opposed", "J_meV": -110.0}, {"pair": "Cr–Mn2", "distance_Å": 2.53, "neighbours": 6, "spins": "opposed", "J_meV": -122.3}, {"pair": "Mn2–Mn2", "distance_Å": 2.6, "neighbours": 2, "spins": "parallel", "J_meV": -30.7}, {"pair": "Mn2–Mn2", "distance_Å": 2.67, "neighbours": 2, "spins": "parallel", "J_meV": -27.9}, {"pair": "Mn2–Mn2", "distance_Å": 4.57, "neighbours": 4, "spins": "parallel", "J_meV": 12.0}, {"pair": "Mn2–Mn2", "distance_Å": 5.03, "neighbours": 1, "spins": "parallel", "J_meV": -21.0}, {"pair": "Cr–Cr", "distance_Å": 3.05, "neighbours": 3, "spins": "parallel", "J_meV": -55.4}, {"pair": "Cr–Mn1", "distance_Å": 3.99, "neighbours": 1, "spins": "parallel", "J_meV": -43.4}]}, "structure": {"cell": {"a": 5.276, "c": 24.026}, "sites": [["Zr", "3a", 0, 0, 0], ["Zr", "6c", 0, 0, 0.1428], ["Cr", "6c", 0, 0, 0.3337], ["Mn", "3b", 0, 0, 0.5], ["Mn", "18h", 0.1646, 0.8354, 0.2493]], "relaxed_in": "r²SCAN", "starting_structure": "a calculated one from the Alexandria database"}, "ground_state": {"method": "r²SCAN", "program": "dft", "energy_above_hull_meV_per_atom": 101, "magnetic_order": "ferrimagnetic"}, "notes_on_the_results": {"notes": ["In this calculation it is a metal. The moments on Zr1 (0.63 μB) and Zr2 (0.86 μB) count as induced, and not as spins. Induced moments are by Hirshfeld's partitioning.", "All of one atom's couplings add up to: Cr +596, Mn1 +428, Mn2 +328 meV. In such a sum each counts as positive where it favours this order. The model fades them out between 12 and 24 Å, and each sum is of the faded ones, though the chief couplings are given whole. In the model, parallel spins lie 497 meV per spin above this order, with the structure held.", "In the model this order is stable against every small turn, so no spiral, canting or other order lies lower.", "Couplings that oppose this order cancel 44% of those that favour it. The Monte Carlo's figure is sensitive to errors in that share. In a ferrimagnet the Curie–Weiss temperature describes only the susceptibility far above the transition, and says little about the transition itself.", "The magnons are from linear spin-wave theory without anisotropy. Their stiffness is the geometric mean of three principal values that run from 850 to 2300 meV Å². The higher magnons would be broadened by the electrons' spin flips.", "The response is on a k-mesh of 500 points, with a smearing of 0.1 eV.", "A metal's distant couplings converge slowly. In our test on 142 metals of up to 16 atoms, by the force theorem, a k-mesh 1.5 times as fine, with the couplings faded out by 36 Å, changed the mean-field temperature by a median 1%. It changed those stiffnesses and magnon speeds that we would give as values by a median 3%, and one in ten by over 14%, and it reversed the order's stability against small turns in 9 of the metals."]}, "run_times": {"this_property": ["r²SCAN single point (12 atoms, 108 k-points, spin-polarised, light settings): 18 s on 4 vCPUs (Intel Xeon).", "r²SCAN single point with exchange couplings (12 atoms, 500 k-points, spin-polarised): 11 min on 8 vCPUs (Intel Xeon).", "UppASD, classical Heisenberg Monte Carlo temperature scan with the model's ground state and spin waves (9 spins and 12,057 couplings per cell, supercells of some thousands of spins): 7.9 min on 4 vCPUs (Intel Xeon).", "Together these used 2.0 vCPU-hours."]}}